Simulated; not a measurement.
{"series": "the reactions of one O vacancy (at O125, a vacancy of O) in a stack of amorphous HfO₂ on amorphous InGa₃Zn₂O₈, by the reagent", "what_changes": "the reagent", "about": "These values are gathered from the members' own records, and the series may have further members that aren't given here. A pair of members is compared in the methods that have both. The methods disagree on it if two put it in opposite orders, each by more than any stated margin, and it's otherwise too close to tell if one is within that margin. Signs are counted likewise. A percentage is null where the mean size is within the margin. Agreement between methods doesn't show that they're right.", "quantities": [{"quantity": "the barrier from the start, in eV", "methods_and_checks": ["Plane-wave PAW DFT, with waves that fade out about a cutoff of 510 eV and end at 561, the one k-point (¼, ¼, ¼) and 0.01 eV of Gaussian smearing. A learned potential proposed each route, and r²SCAN and HSE06 each relaxed its ends and its elastic band, unless a member's note says otherwise. The other hybrids are single points on HSE06's path, and the other functionals on r²SCAN's. Each member has its own lowest route, so the partner atoms can differ, as well as what the series changes. A route has a start and an end. Each is this route's own local minimum, with the reactants or the products side by side, and their lowest form can lie well under it. Against 10 measured activation energies of H₂'s reaction with dangling bonds and of the H's loss, with zero-point terms, HSE06 was 0.35 eV off on average (16% of their size). That missed our marks, but beat predicting no change between like cases. The others' mean misses were: HISS 0.36 eV (17%), r²SCAN 0.39 eV (18%). At the Si and Ge of a channel, its barriers counted from H₂ in the gas were on average 0.33 eV too low (21%), and its energies to free an H atom 0.48 eV too high (18%). Some of the measured barriers count from H₂ dissolved in the oxide, which could move that first error by 0.1 eV (6%) either way. Those are all in Si, SiGe, SiC or SiO₂, and no other material's, passivant's or step's energy was checked."], "members": [{"member": "H that leaves", "note": "The step is H in the O vacancy → the vacancy + H on a nearby anion, in a cell of charge +1. In r²SCAN another route's end, with the products placed otherwise, lies 1.14 eV under this one's, so the barrier from there is that much higher.", "HSE06": 1.41, "HISS": 1.54, "r²SCAN": 1.43}, {"member": "a proton that strips its H", "note": "The step is H in the O vacancy + H on a nearby anion → the vacancy + H₂, in a cell of charge +2. In HSE06 the program warned that an end may lie above its minimum, which would make the barrier from it too low. In HSE06 the end lies under 0.03 eV below the top, and so is hardly a minimum. In r²SCAN another route's start, with the reactants placed otherwise, lies 0.42 eV under this one's, so the barrier from there is that much higher. An H lies between its bonds at only one of HSE06's and r²SCAN's tops. So r²SCAN's zero-point terms may not suit the hybrids' barriers, and neither the hybrids' rates nor an isotope ratio is given.", "HSE06": 0.5, "HISS": 0.47, "r²SCAN": 0.67}], "agreement": {"margin": 0.05, "all methods": {"on_each_member's_sign": {"agree": 2, "disagree": 0}, "on_each_pair's_order": {"agree": 1, "disagree": 0}}, "HISS against HSE06": {"on_each_member's_sign": {"agree": 2, "disagree": 0}, "on_each_pair's_order": {"agree": 1, "disagree": 0}, "mean_difference": 0.05, "mean_absolute_difference_as_percent_of_the_mean_size": 8.4, "mean_absolute_difference_in_changes_between_members_as_percent_of_their_mean_size": 17.6}, "r²SCAN against HSE06": {"on_each_member's_sign": {"agree": 2, "disagree": 0}, "on_each_pair's_order": {"agree": 1, "disagree": 0}, "mean_difference": 0.095, "mean_absolute_difference_as_percent_of_the_mean_size": 9.9, "mean_absolute_difference_in_changes_between_members_as_percent_of_their_mean_size": 16.5}}}, {"quantity": "the reverse barrier, in eV", "methods_and_checks": [{"for": ["H that leaves", "a proton that strips its H"], "about": "Plane-wave PAW DFT, with waves that fade out about a cutoff of 510 eV and end at 561, the one k-point (¼, ¼, ¼) and 0.01 eV of Gaussian smearing. A learned potential proposed each route, and r²SCAN and HSE06 each relaxed its ends and its elastic band, unless a member's note says otherwise. The other hybrids are single points on HSE06's path, and the other functionals on r²SCAN's. Each member has its own lowest route, so the partner atoms can differ, as well as what the series changes. A route has a start and an end. Each is this route's own local minimum, with the reactants or the products side by side, and their lowest form can lie well under it. Against 10 measured activation energies of H₂'s reaction with dangling bonds and of the H's loss, with zero-point terms, HSE06 was 0.35 eV off on average (16% of their size). That missed our marks, but beat predicting no change between like cases. The others' mean misses were: HISS 0.36 eV (17%), r²SCAN 0.39 eV (18%). At the Si and Ge of a channel, its barriers counted from H₂ in the gas were on average 0.33 eV too low (21%), and its energies to free an H atom 0.48 eV too high (18%). Some of the measured barriers count from H₂ dissolved in the oxide, which could move that first error by 0.1 eV (6%) either way. Those are all in Si, SiGe, SiC or SiO₂, and no other material's, passivant's or step's energy was checked."}, {"for": ["H₂"], "about": "Plane-wave PAW DFT, with waves that fade out about a cutoff of 510 eV and end at 561, the one k-point (¼, ¼, ¼) and 0.01 eV of Gaussian smearing. A learned potential proposed each route, and r²SCAN and HSE06 each relaxed its ends and its elastic band, unless a member's note says otherwise. The other hybrids are single points on HSE06's path, and the other functionals on r²SCAN's. Each member has its own lowest route, so the partner atoms can differ, as well as what the series changes. A route has a start and an end. Each is this route's own local minimum, with the reactants or the products side by side, and their lowest form can lie well under it. A site alone was relaxed once from the clean stack's structure, with no search for lower forms. Against 10 measured activation energies of H₂'s reaction with dangling bonds and of the H's loss, with zero-point terms, HSE06 was 0.35 eV off on average (16% of their size). That missed our marks, but beat predicting no change between like cases. The others' mean misses were: HISS 0.36 eV (17%), r²SCAN 0.39 eV (18%). At the Si and Ge of a channel, its barriers counted from H₂ in the gas were on average 0.33 eV too low (21%), and its energies to free an H atom 0.48 eV too high (18%). Some of the measured barriers count from H₂ dissolved in the oxide, which could move that first error by 0.1 eV (6%) either way. Those are all in Si, SiGe, SiC or SiO₂, and no other material's, passivant's or step's energy was checked."}], "members": [{"member": "H that leaves", "note": "The step is H in the O vacancy → the vacancy + H on a nearby anion, in a cell of charge +1. In r²SCAN another route's end, with the products placed otherwise, lies 1.14 eV under this one's, so the barrier from there is that much higher.", "HSE06": 0.3, "HISS": 0.29, "r²SCAN": 0.24}, {"member": "H₂", "note": "The step is the O vacancy + H₂ → 2 H on its cations. In HSE06 the program warned that an end may lie above its minimum, which would make the barrier from it too low. In HSE06 an atom over 5 Å away moves by over 0.4 Å between the ends, so the energies may include a change in the stack itself. In HSE06 the path passes a well of at least 0.62 eV, so it is more than one step, and only one of its tops was climbed. In HSE06 the path dips at least 0.62 eV under its start on that side of the top, so the barrier from that dip is higher. In r²SCAN another route's start, with the reactants placed otherwise, lies 0.43 eV under this one's, so the barrier from there is that much higher. The two paths differ in whether Ga14–O121, Ga13–O231, Ga14–O115, Ga19–O121 and In32–O233 change, so some of the functionals' spread may come from that.", "HSE06": 1.02, "HISS": 1.25, "r²SCAN": 0.96, "r²SCAN+rVV10": 0.97, "RPBE": 0.82}, {"member": "a proton that strips its H", "note": "The step is H in the O vacancy + H on a nearby anion → the vacancy + H₂, in a cell of charge +2. In HSE06 the program warned that an end may lie above its minimum, which would make the barrier from it too low. In HSE06 the end lies under 0.03 eV below the top, and so is hardly a minimum. In r²SCAN another route's start, with the reactants placed otherwise, lies 0.42 eV under this one's, so the barrier from there is that much higher. An H lies between its bonds at only one of HSE06's and r²SCAN's tops. So r²SCAN's zero-point terms may not suit the hybrids' barriers, and neither the hybrids' rates nor an isotope ratio is given.", "HSE06": 0.01, "HISS": 0.01, "r²SCAN": 0.22}], "agreement": {"margin": 0.05, "all methods": {"on_each_member's_sign": {"agree": 2, "disagree": 0, "too_close_to_tell": 1}, "on_each_pair's_order": {"agree": 2, "disagree": 0, "too_close_to_tell": 1}}, "HISS against HSE06": {"on_each_member's_sign": {"agree": 2, "disagree": 0, "too_close_to_tell": 1}, "on_each_pair's_order": {"agree": 3, "disagree": 0}, "mean_difference": 0.0733, "mean_absolute_difference_as_percent_of_the_mean_size": 18.0, "mean_absolute_difference_in_changes_between_members_as_percent_of_their_mean_size": 23.8}, "r²SCAN against HSE06": {"on_each_member's_sign": {"agree": 2, "disagree": 0, "too_close_to_tell": 1}, "on_each_pair's_order": {"agree": 2, "disagree": 0, "too_close_to_tell": 1}, "mean_difference": 0.03, "mean_absolute_difference_as_percent_of_the_mean_size": 24.8, "mean_absolute_difference_in_changes_between_members_as_percent_of_their_mean_size": 26.7}}}, {"quantity": "the reaction energy, in eV", "methods_and_checks": ["Plane-wave PAW DFT, with waves that fade out about a cutoff of 510 eV and end at 561, the one k-point (¼, ¼, ¼) and 0.01 eV of Gaussian smearing. A learned potential proposed each route, and r²SCAN and HSE06 each relaxed its ends and its elastic band, unless a member's note says otherwise. The other hybrids are single points on HSE06's path, and the other functionals on r²SCAN's. Each member has its own lowest route, so the partner atoms can differ, as well as what the series changes. A route has a start and an end. Each is this route's own local minimum, with the reactants or the products side by side, and their lowest form can lie well under it. Against 10 measured activation energies of H₂'s reaction with dangling bonds and of the H's loss, with zero-point terms, HSE06 was 0.35 eV off on average (16% of their size). That missed our marks, but beat predicting no change between like cases. The others' mean misses were: HISS 0.36 eV (17%), r²SCAN 0.39 eV (18%). At the Si and Ge of a channel, its barriers counted from H₂ in the gas were on average 0.33 eV too low (21%), and its energies to free an H atom 0.48 eV too high (18%). Some of the measured barriers count from H₂ dissolved in the oxide, which could move that first error by 0.1 eV (6%) either way. Those are all in Si, SiGe, SiC or SiO₂, and no other material's, passivant's or step's energy was checked."], "members": [{"member": "H that leaves", "note": "The step is H in the O vacancy → the vacancy + H on a nearby anion, in a cell of charge +1. In r²SCAN another route's end, with the products placed otherwise, lies 1.14 eV under this one's, so the barrier from there is that much higher.", "HSE06": 1.11, "HISS": 1.25, "r²SCAN": 1.19}, {"member": "a proton that strips its H", "note": "The step is H in the O vacancy + H on a nearby anion → the vacancy + H₂, in a cell of charge +2. In HSE06 the program warned that an end may lie above its minimum, which would make the barrier from it too low. In HSE06 the end lies under 0.03 eV below the top, and so is hardly a minimum. In r²SCAN another route's start, with the reactants placed otherwise, lies 0.42 eV under this one's, so the barrier from there is that much higher. An H lies between its bonds at only one of HSE06's and r²SCAN's tops. So r²SCAN's zero-point terms may not suit the hybrids' barriers, and neither the hybrids' rates nor an isotope ratio is given.", "HSE06": 0.49, "HISS": 0.47, "r²SCAN": 0.45}], "agreement": {"margin": 0.05, "all methods": {"on_each_member's_sign": {"agree": 2, "disagree": 0}, "on_each_pair's_order": {"agree": 1, "disagree": 0}}, "HISS against HSE06": {"on_each_member's_sign": {"agree": 2, "disagree": 0}, "on_each_pair's_order": {"agree": 1, "disagree": 0}, "mean_difference": 0.06, "mean_absolute_difference_as_percent_of_the_mean_size": 10.0, "mean_absolute_difference_in_changes_between_members_as_percent_of_their_mean_size": 25.8}, "r²SCAN against HSE06": {"on_each_member's_sign": {"agree": 2, "disagree": 0}, "on_each_pair's_order": {"agree": 1, "disagree": 0}, "mean_difference": 0.02, "mean_absolute_difference_as_percent_of_the_mean_size": 7.5, "mean_absolute_difference_in_changes_between_members_as_percent_of_their_mean_size": 19.4}}}]}